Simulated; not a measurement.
{"formula": "SrSc(BO3)2", "space_group": "R-3", "property": "phonon spectrum", "method": {"name": "harmonic phonons by finite displacements in r²SCAN", "program": "The DFT code for the forces and phonopy 4.13 for the interpolation, with our own scripts for the force constants and sums", "known_error": "In our tests on crystals that r²SCAN makes magnetic metals, the highest optical frequency at Γ, without any longitudinal shift, was typically 4% from the measured one and at worst 19% (12 crystals), but it gave a stable ferromagnet (hcp Co) a large imaginary mode in two programs."}, "notes": ["The force constants are from frozen waves at 4 distinct wavevectors, on a superlattice that is at least 10 Å across. The softest waves were calculated again with more k-points.", "The electrons are smeared by 0.15 eV, which weakens any anomaly that comes from the Fermi surface.", "The sums over the modes are given whether or not the crystal survives to each temperature, and leave out anharmonicity, thermal expansion, the electrons' part and the spins' part.", "The k-points can move a metal's low modes far: in our tests a denser mesh raised one by half in one metal, and made a large imaginary one real in another.", "The spectrum is that of this magnetic state, and weak moments that the real metal lacks could hide an instability.", "An instability that the Fermi surface causes between the calculated wavevectors could be missed, as could a weak one to a uniform strain.", "The Debye temperature is that of a Debye spectrum with the same mean frequency, and can lie far from the usual one, which rests on the sound waves.", "The dispersion's lines are in the reciprocal axes of the conventional cell, and run from Γ up to the wave that doubles the primitive cell. A point with * is interpolated, which is least sure for the lowest branches, and can make a real mode imaginary.", "Wavevectors q are in the reciprocal axes of the conventional cell.", "The remaining notes are on the crystal's structure and ground state.", "r²SCAN can give a metal moments that are too large, or that the real one lacks, and can choose the wrong order."], "caution": "Some of these results are doubtful; see the notes after them.", "values": {"has_imaginary_modes": null, "highest_frequency_cm-1": 1242, "optical_frequencies_at_gamma_cm-1": [71, 120, 120, 129, 156, 156, 197, 204, 204, 280, 316, 316, 317, 317, 366, 484, 484, 486, 486, 700, 724, 895, 964, 1221, 1221, 1226, 1226], "frequencies_at_zone_boundary_cm-1": {"q = (0, 1/2, 1)": [17, 87, 105, 111, 118, 123, 165, 171, 179, 218, 226, 231, 284, 292, 304, 328, 334, 350, 462, 467, 485, 535, 707, 713, 861, 885, 1222, 1225, 1229, 1235], "q = (1/2, 0, 1/2)": [61, 66, 90, 115, 123, 138, 167, 187, 187, 207, 228, 234, 286, 289, 294, 327, 332, 347, 462, 468, 492, 530, 707, 712, 866, 882, 1222, 1224, 1229, 1239], "q = (0, 0, 3/2)": [78, 78, 86, 86, 100, 122, 149, 149, 160, 176, 225, 225, 276, 297, 297, 324, 324, 333, 482, 482, 489, 489, 701, 709, 914, 959, 1220, 1220, 1226, 1226]}, "dispersion_cm-1": {"(ζ, 0, 0)": {"ζ = 0": [0, 0, 0, 71, 120, 120, 129, 156, 156, 197, 204, 204, 280, 316, 316, 317, 317, 366, 484, 484, 486, 486, 700, 724, 895, 964, 1221, 1221, 1226, 1226], "ζ = 3/4*": [41, 66, 76, 105, 132, 139, 150, 170, 179, 188, 220, 228, 281, 294, 300, 319, 325, 350, 470, 480, 490, 504, 703, 713, 891, 920, 1221, 1224, 1228, 1230], "ζ = 3/2": [17, 87, 105, 111, 118, 123, 165, 171, 179, 218, 226, 231, 284, 292, 304, 328, 334, 350, 462, 467, 485, 535, 707, 713, 861, 885, 1222, 1225, 1229, 1235]}, "(ζ, ζ, 0)": {"ζ = 0": [0, 0, 0, 71, 120, 120, 129, 156, 156, 197, 204, 204, 280, 316, 316, 317, 317, 366, 484, 484, 486, 486, 700, 724, 895, 964, 1221, 1221, 1226, 1226], "ζ = 1/3*": [64, 79, 101, 115, 133, 142, 171, 176, 189, 201, 222, 224, 291, 294, 312, 317, 330, 340, 463, 471, 484, 547, 710, 710, 865, 865, 1221, 1222, 1228, 1242], "ζ = 1/2": [17, 87, 105, 111, 118, 123, 165, 171, 179, 218, 226, 231, 284, 292, 304, 328, 334, 350, 462, 467, 485, 535, 707, 713, 861, 885, 1222, 1225, 1229, 1235]}, "(0, 0, ζ)": {"ζ = 0": [0, 0, 0, 71, 120, 120, 129, 156, 156, 197, 204, 204, 280, 316, 316, 317, 317, 366, 484, 484, 486, 486, 700, 724, 895, 964, 1221, 1221, 1226, 1226], "ζ = 3/4*": [43, 43, 74, 93, 110, 110, 141, 152, 152, 191, 214, 214, 276, 305, 305, 322, 322, 352, 483, 483, 488, 488, 700, 717, 904, 962, 1220, 1220, 1226, 1226], "ζ = 3/2": [78, 78, 86, 86, 100, 122, 149, 149, 160, 176, 225, 225, 276, 297, 297, 324, 324, 333, 482, 482, 489, 489, 701, 709, 914, 959, 1220, 1220, 1226, 1226]}}, "density_of_states": {"bin_width_cm-1": 100, "percent_of_modes": [10, 21, 17, 12, 10, 3, 0, 7, 5, 1, 0, 0, 13]}, "mean_frequency_cm-1": 456, "mean_frequency_by_element_cm-1": {"Sr": 105, "Sc": 207, "B": 822, "O": 434}, "debye_temperature_of_the_mean_frequency_K": 874, "widest_gap_cm-1": 256, "branch_groups": [{"branches": 12, "range_cm-1": [0, 237], "kinetic_energy_percent": {"O": 53, "Sr": 24, "Sc": 17}}, {"branches": 6, "range_cm-1": [275, 366], "kinetic_energy_percent": {"O": 74, "Sc": 16}}, {"branches": 4, "range_cm-1": [461, 547], "kinetic_energy_percent": {"O": 86, "B": 13}}, {"branches": 2, "range_cm-1": [700, 724], "kinetic_energy_percent": {"B": 77, "O": 23}}, {"branches": 2, "range_cm-1": [861, 964], "kinetic_energy_percent": {"O": 99}}, {"branches": 4, "range_cm-1": [1220, 1242], "kinetic_energy_percent": {"B": 67, "O": 33}}], "zero_point_energy_meV_per_atom": 84.7, "vibrational_free_energy_meV_per_atom": {"50 K": 84, "100 K": 83, "200 K": 72, "298 K": 55, "600 K": -30, "1000 K": -194}, "vibrational_entropy_J_per_K_mol_atoms": {"50 K": 1.8, "100 K": 5.7, "200 K": 13.5, "298 K": 19.8, "600 K": 33.5, "1000 K": 45.1}, "isochoric_heat_capacity_J_per_K_mol_atoms": {"50 K": 3.5, "100 K": 8.3, "200 K": 14.1, "298 K": 17.2, "600 K": 21.8, "1000 K": 23.6}, "isochoric_specific_heat_at_298_K_J_per_g_K": 0.689, "mean_on_site_force_constant_N_per_m": {"Sr": 72, "Sc": 137, "B": 533, "O": 274}, "rms_displacement_along_one_axis_at_298_K_Å": null, "rms_displacement_along_one_axis_at_0_K_Å": null, "rms_displacement_by_axis_at_298_K_Å": null}, "structure": {"cell": {"a": 5.024, "c": 16.76}, "sites": [["Sr", "3a", 0, 0, 0], ["Sc", "3b", 0, 0, 0.5], ["B", "6c", 0, 0, 0.2399], ["O", "18f", 0.0391, 0.4253, 0.9081]], "relaxed_in": "r²SCAN", "starting_structure": "a calculated one from the Alexandria database"}, "ground_state": {"method": "r²SCAN", "program": "dft", "energy_above_hull_meV_per_atom": 101, "magnetic_order": "ferromagnetic", "kind_of_order_is_decided_in_this_method": false}, "notes_on_the_results": {"notes": ["The zone's boundary is listed only where a wave doubles the cell. The softest mode there has 62% of its kinetic energy on Sr and 30% on O, and moves the atoms mostly perpendicular to c. Sr moves furthest.", "A mode at Γ or on the zone's boundary is too soft, beside the calculation's noise, to be sure of its frequency or that it's real, so the displacements are unsettled and may be far off, and the sums at 50 to 200 K are less sure than the rest.", "It's calculated as a metal, without LO–TO splitting, so if the real crystal has a gap, the top of each band of modes may be too low.", "The forces are those of its calculated ferromagnetic order at 0 K.", "The remaining notes are on the crystal's structure and ground state.", "The magnetic order is undecided, since a rougher run with opposed spins, which are slight within the atomic spheres, ended near or below parallel spins and wasn't followed up.", "The crystal's carriers and moments are those of holes in its anions' p bands. A functional without exact exchange spreads such holes too far, and so can a hybrid on the same symmetric structure. A real crystal would probably trap them, on single anions or in bonds between two, and not be a magnetic metal."]}, "run_times": {"this_property": ["r²SCAN single point, 85 runs (spin-polarised): from 25 s (10 atoms, 648 k-points) to 5.3 min (20 atoms, 784 k-points) on 16 vCPUs, summing to 2.9 h.", "phonopy, phonon spectrum and thermal properties from given force constants (10 atoms): 2 s on 4 vCPUs (AMD EPYC).", "phonopy, phonon density of states from given force constants (10 atoms): 1 s on 4 vCPUs (AMD EPYC).", "phonopy, phonon dispersion from given force constants (10 atoms): 1 s on 4 vCPUs (AMD EPYC).", "Together these used 46 vCPU-hours."]}}